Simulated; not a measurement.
{"formula": "V5Mo3", "space_group": "P4/mmm", "property": "relaxed structure and formation energy", "method": {"name": "r²SCAN", "program": "dft", "known_error": "On alloys and other crystals with few anions or none in our tests, it missed measured formation enthalpies by 0.05 eV per atom and volumes by 1.5% on average. Its competing phases and elements may have used one too. Put on one zero, their energies agreed within 0.13 meV per atom in nine of ten, but about one magnetic run in fifty ended in another state."}, "notes": ["A learned potential took the relaxation's first steps, and DFT finished it. No distortion of lower symmetry was looked for, except any that an order of spins or orbitals brings, so the crystal may be unstable against one.", "The hull is built from a list of measured and predicted phases of these elements, in the same method. Most of those were relaxed by a learned potential and then loosely by DFT, which in a few left the potential's cell as it was.", "In our tests the cohesive energies of 22 transition metals missed by 0.4 eV per atom on average, and a compound carries its elements' errors in proportion.", "The states at the Fermi level are averaged over about 0.1 eV.", "A label such as V1 counts that element's sites, in the structure's order.", "The formation energy is relative to bcc V and bcc Mo.", "Our list of phases has no other structure of this formula, so none was compared."], "values": {"formation_energy_eV_per_atom": -0.103, "energy_above_hull_meV_per_atom": 12, "cohesive_energy_eV_per_atom": 5.13, "band_gap_eV": 0.0, "states_at_fermi_level_per_eV_per_atom": 1.05, "unenhanced_sommerfeld_coefficient_mJ_per_K2_per_mol_of_atoms": 2.47, "density_g_per_cm3": 8.03, "volume_Å3_per_atom": 14.02, "magnetic_order": "none", "dimensions_of_bonding": 3, "is_polar": false, "nearest_neighbours_Å": {"V–Mo": 2.62}, "neighbours": {"V1": "8 Mo at 2.65 Å and 6 V (2 at 3.03 and 4 at 3.05 Å)", "V2": "5 Mo (4 at 2.62 and 1 at 3.02 Å) and 9 V (4 at 2.64, 1 at 3.03 and 4 at 3.05 Å)", "V3": "5 Mo (4 at 2.63 and 1 at 3.01 Å) and 9 V (4 at 2.64, 1 at 3.00 and 4 at 3.05 Å)", "Mo1": "10 V (8 at 2.63 and 2 at 3.02 Å) and 4 Mo at 3.05 Å", "Mo2": "9 V (4 at 2.62, 4 at 2.65 and 1 at 3.01 Å) and 5 Mo (4 at 3.05 and 1 at 3.08 Å)"}, "lowest_mixture_of_other_formulas": [{"formula": "V3Mo2", "space_group": "R-3m", "share_of_atoms": 0.925, "formation_energy_eV_per_atom": -0.121, "structure_is_by_analogy": true}, {"formula": "V14Mo", "space_group": "P-1", "share_of_atoms": 0.075, "formation_energy_eV_per_atom": -0.04, "structure_is_from": "our own calculations"}], "energy_above_that_mixture_meV_per_atom": 12}, "structure": {"cell": {"a": 3.045, "c": 12.1}, "sites": [["V", "1a", 0, 0, 0], ["V", "2g", 0, 0, 0.2502], ["V", "2h", 0.5, 0.5, 0.3759], ["Mo", "1b", 0, 0, 0.5], ["Mo", "2h", 0.5, 0.5, 0.1272]], "relaxed_in": "r²SCAN", "before_relaxation": {"source": "a calculated one from the Open Quantum Materials Database", "space_group": "P4/mmm", "cell": {"a": 3.05, "c": 12.125}, "sites": [["V", "1a", 0, 0, 0], ["V", "2g", 0, 0, 0.2507], ["V", "2h", 0.5, 0.5, 0.3756], ["Mo", "1b", 0, 0, 0.5], ["Mo", "2h", 0.5, 0.5, 0.1273]]}}, "notes_on_the_results": {"notes": ["The relaxed crystal is itself among the listed phases, one from OQMD.", "No lower state came from starting with parallel or opposed spins."]}, "run_times": {"relaxation_and_ground_state": ["The learned potential PET-OMat, first guess at the structure, which DFT may not use (8 atoms): 10 s on 4 vCPUs (AMD EPYC).", "r²SCAN single point, 17 runs: from 8 s (8 atoms, 256 k-points, light settings) to 39 s (16 atoms, 128 k-points, spin-polarised, light settings) on 4 vCPUs (AMD EPYC), summing to 4.5 min.", "r²SCAN relaxation (8 atoms, 324 k-points, 4 steps): 11 s on 4 vCPUs (AMD EPYC).", "r²SCAN relaxation (8 atoms, 768 k-points, 4 steps): 8 s on 16 vCPUs (AMD EPYC).", "r²SCAN single point with band energies (8 atoms, 392 k-points, bands at 196 k-points): 17 s on 4 vCPUs (AMD EPYC).", "Together these used 23 vCPU-minutes."]}}